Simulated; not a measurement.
{"material": "ZrO2 with Y on 6.25% of the cation sites and compensating vacancies on 1.56% of the O sites, as a (001) film at -3% biaxial strain", "wanted": "its permittivity, stiffness and piezoelectric constants", "series": ["Fluorite oxides with 2 Y on cation sites and 1 anion vacancy, in a cell of 32 formula units, as a (001) film at -3% strain: the host changes", "ZrO2 with 2 X on cation sites and 1 anion vacancy, in a cell of 32 formula units, as a (001) film at -3% strain: the element X changes", "ZrO2 with 2 Y on cation sites and 1 anion vacancy, in a cell of 32 formula units, as a (001) film: the strain changes"], "method": "Plane-wave PAW DFT in our DFT code, at 0 K, in a neutral periodic cell of 32 formula units, Zr30Y2O63, with a smooth cutoff centred at 570 eV (510 in HSE06). Structures were searched with the learned potential PET-MAD, and relaxed on the forces of r²SCAN+rVV10. The cations are in one fixed quasi-random arrangement. Vacancies and guest anions are on the lowest sites that a search of each stress-free phase found. The search for the tetragonal phase leans against forms in which Hf and Zr lose their eighth bond, so such a form can lie lower. The film is a bulk cell with no surfaces, whose plane is held at this strain from the same composition's stress-free polar phase (positive is tensile). It can stretch and shear out of that plane. The other phases are clamped to that plane, each in the lowest of the orientations that fit it best. One that wasn't found may last in an orientation that fits less well. Values in r²SCAN, PBEsol and LDA are each relaxed again in that functional, on its own lattice. Gaps are between the last filled and the first empty level on four k-points that include Γ, after a search for lower electronic states, and HSE06's are on the r²SCAN+rVV10 structures. Optical permittivities and Born charges are by perturbation theory, on k-points that our DFT code refines. The ions' harmonic response, the stiffness and the Berry phases are by finite differences on the k-point (¼, ¼, ¼).", "definitions": "Permittivities are relative and at fixed strain, stiffnesses are at fixed field, and piezoelectric constants are the proper ones. All are those of one domain, with no part from moving walls, hopping defects or a change of phase. Axes 1, 2 and 3 are x, y and z, which lie along or near each cell's a, b and c. In the polar phase a is the long axis, and c points along the polarisation as counted from the fluorite structure. The tetragonal phase has a cell like the fluorite's, and its fourfold axis is that of its largest shift, which is usually a. d33f is along the normal of the film, with the plane across it clamped. A mean is a third of the trace. Stiffnesses are the slopes of the stress in the strained state, and C13 is that of σ3. The effective polar frequency is that at which one vibration with all the Born charges' strength would give the ions' part of the permittivity. The shifts are means along axis 3, for a field or a strain along it, and linearity is tested only there. Coordinations are Hoppe's effective ones.", "known_errors": ["Mean errors of r²SCAN+rVV10 against measurements at room temperature, with marks that were set beforehand: monoclinic and polar fluorites' static permittivity, 17% on 4 values (mark 25%); bulk yttria-stabilised zirconia's static permittivity, 21% on 4 values (mark 20%) and 44% on 1 change with doping, which misses; doped tetragonal and cubic films' static permittivity, 41% on 6 values (mark 25%), which misses; yttria-stabilised zirconia's optical permittivity, 9% on 1 value (mark 10%).", "For HfO2 and its alloys alone, the sizes were off by these amounts: static permittivity −31 to +145% (8 values).", "For ZrO2 and its alloys alone, the sizes were off by these amounts: static permittivity −11 to +27% (6 values); optical permittivity +9% (1 value).", "Laboratories differ by up to about half on these permittivities. Stiffnesses, piezoelectric constants, strained films and uncompensated vacancies weren't checked against measurements.", "Against denser k-meshes, in one or two doped cells, the semilocal permittivities, stiffnesses and e33 moved by 0.2% at most, and the shears' e by under 2%, but the one k-point splits tetragonal HfO2's two equal principal values by up to 6%.", "In 16 polar cells VASP, along our DFT code's patterns of shifts, differed on average by 2.9% in the ions' part of ε33, 3.7% in e33 and 0.6% in C33.", "In 3 doped hafnias, the standard deviation between two or three quasi-random arrangements was 0 to 2% in the monoclinic phase's mean static permittivity, 1 to 5% in the polar one's, 18 to 39% in the tetragonal one's and 7 to 43% in e33.", "In 5 doped zirconias, the standard deviation between two or three quasi-random arrangements was 0 to 1% in the monoclinic phase's mean static permittivity, 1 to 10% in the polar one's, 2 to 7% in the tetragonal one's and 3 to 32% in e33."], "doubts": ["Some of these results are doubtful; see the notes after them."], "phases": {"polar orthorhombic (Pca2₁)": {"mean_static_permittivity": {"r²SCAN+rVV10": 23.6, "r²SCAN": 24.0, "PBEsol": 25.0, "LDA": 24.5}, "static_permittivity_normal_to_the_film": {"r²SCAN+rVV10": 28.4, "r²SCAN": 28.6, "PBEsol": 29.5, "LDA": 30.1}, "static_permittivity_11_22_33": {"r²SCAN+rVV10": [19.4, 23.2, 28.4], "r²SCAN": [19.8, 23.7, 28.6], "PBEsol": [20.4, 24.9, 29.5], "LDA": [19.5, 23.9, 30.1]}, "mean_optical_permittivity": {"r²SCAN+rVV10": 4.99, "r²SCAN": 4.97, "PBEsol": 5.44, "LDA": 5.42}, "e33_C_per_m2": {"r²SCAN+rVV10": -0.64, "r²SCAN": -0.34, "PBEsol": -0.5, "LDA": -0.87}, "e31_C_per_m2": {"r²SCAN+rVV10": -0.16, "r²SCAN": -0.22, "PBEsol": -0.01, "LDA": 0.39}, "e32_C_per_m2": {"r²SCAN+rVV10": -2.24, "r²SCAN": -2.07, "PBEsol": -2.09, "LDA": -2.3}, "e15_C_per_m2": {"r²SCAN+rVV10": 0.1, "r²SCAN": 0.08, "PBEsol": 0.11, "LDA": 0.19}, "e24_C_per_m2": {"r²SCAN+rVV10": 0.89, "r²SCAN": 0.9, "PBEsol": 0.96, "LDA": 1.02}, "d33f_pm_per_V": {"r²SCAN+rVV10": -1.58, "r²SCAN": -0.84, "PBEsol": -1.27, "LDA": -2.08}, "C11_C22_C33_GPa": {"r²SCAN+rVV10": [441, 372, 413], "r²SCAN": [432, 378, 416], "PBEsol": [424, 364, 404], "LDA": [445, 380, 426]}, "C23_C13_C12_GPa": {"r²SCAN+rVV10": [153, 147, 216], "r²SCAN": [155, 141, 209], "PBEsol": [153, 146, 212], "LDA": [161, 163, 232]}, "C44_C55_C66_GPa": {"r²SCAN+rVV10": [86, 90, 135], "r²SCAN": [85, 87, 132], "PBEsol": [79, 84, 128], "LDA": [82, 88, 133]}, "gap_eV": {"r²SCAN+rVV10": 3.73, "r²SCAN": 3.8, "PBEsol": 3.33, "LDA": 3.31, "HSE06": 4.84}, "lattice_constants_A": {"r²SCAN+rVV10": [5.122, 4.924, 5.22], "r²SCAN": [5.137, 4.935, 5.231], "PBEsol": [5.107, 4.914, 5.21], "LDA": [5.064, 4.881, 5.175]}, "what_explains_them_in_r²SCAN+rVV10": {"angles_deg": [89.7, 89.9, 90.0], "volume_per_cation_site_A3": 32.91, "density_g_per_cm3": 6.184, "by_element": {"Y": {"coordination": 6.3, "bond_A": 2.236, "bader_charge_e": 2.23, "mean_born_charge_e": 4.03, "shift_against_O_pm_per_MV_per_cm": 1.4, "shift_against_O_pm_per_percent_of_strain": -1.21}, "Zr": {"coordination": 6.7, "bond_A": 2.121, "bader_charge_e": 2.68, "mean_born_charge_e": 5.35, "shift_against_O_pm_per_MV_per_cm": 0.95, "shift_against_O_pm_per_percent_of_strain": -0.68}, "O": {"coordination": 3.4, "bond_A": 2.123, "bader_charge_e": -1.35, "mean_born_charge_e": -2.68}}, "mean_stress_in_the_plane_GPa": -14.5, "anions'_mean_polar_shift_A": 0.29, "vacancies'_and_guest_anions'_sites": [{"what": "anion vacancy", "bonded_sites": ["Y", "Zr", "Zr"], "nearest_dopant_A": 2.0}], "effective_polar_frequency_per_cm": 318, "ions'_part_of_the_permittivity_33": {"linear": 23.4, "between fields of ±1 MV/cm": 23.4}, "with_the_ions_clamped": {"e33_C_per_m2": 0.67, "C33_GPa": 443}, "ions'_part_of_e33_C_per_m2": {"linear": -1.31, "between strains of ±0.5%": -1.31}}}, "tetragonal (P4₂/nmc)": {"orientation": "It has its fourfold axis along the film's normal.", "mean_static_permittivity": {"r²SCAN+rVV10": 33.9, "r²SCAN": 37.5, "PBEsol": 35.9, "LDA": 30.8}, "static_permittivity_normal_to_the_film": {"r²SCAN+rVV10": 20.1, "r²SCAN": 19.8, "PBEsol": 21.8, "LDA": 22.7}, "static_permittivity's_principal_values": {"r²SCAN+rVV10": [20.1, 39.0, 42.6], "r²SCAN": [19.8, 43.7, 48.9], "PBEsol": [21.8, 41.4, 44.5], "LDA": [22.7, 34.4, 35.5]}, "mean_optical_permittivity": {"r²SCAN+rVV10": 5.03, "r²SCAN": 5.0, "PBEsol": 5.5, "LDA": 5.52}, "gap_eV": {"r²SCAN+rVV10": 4.31, "r²SCAN": 4.32, "PBEsol": 3.86, "LDA": 3.87, "HSE06": 5.43}, "lattice_constants_A": {"r²SCAN+rVV10": [5.122, 4.924, 5.228], "r²SCAN": [5.137, 4.935, 5.253], "PBEsol": [5.107, 4.914, 5.205], "LDA": [5.064, 4.881, 5.139]}, "share_of_Hf_and_Zr_with_eight_bonds_of_those_that_vacancies_allow": {"r²SCAN+rVV10": 0.99, "r²SCAN": 0.99, "PBEsol": 0.99, "LDA": 0.99}, "what_explains_them_in_r²SCAN+rVV10": {"volume_per_cation_site_A3": 32.97, "density_g_per_cm3": 6.174, "by_element": {"Y": {"coordination": 7.6, "bond_A": 2.294, "bader_charge_e": 2.25, "mean_born_charge_e": 3.99, "shift_against_O_pm_per_MV_per_cm": 0.49}, "Zr": {"coordination": 6.7, "bond_A": 2.143, "bader_charge_e": 2.69, "mean_born_charge_e": 5.43, "shift_against_O_pm_per_MV_per_cm": 0.55}, "O": {"coordination": 3.4, "bond_A": 2.151, "bader_charge_e": -1.35, "mean_born_charge_e": -2.71}}, "mean_stress_in_the_plane_GPa": -8.7, "anions'_mean_tetragonal_shift_along_a_b_c_A": [0.05, 0.01, 0.22], "vacancies'_and_guest_anions'_sites": [{"what": "anion vacancy", "bonded_sites": ["Zr", "Zr", "Zr", "Zr"], "nearest_dopant_A": 4.2}], "effective_polar_frequency_per_cm": 256, "ions'_part_of_the_permittivity_33": {"linear": 15.2, "between fields of ±1 MV/cm": 15.2}}}, "monoclinic (P2₁/c)": {"orientation": "It has its long axis (when stress-free) along the film's normal and its twofold axis in the film's plane.", "mean_static_permittivity": {"r²SCAN+rVV10": 18.5, "r²SCAN": 18.6, "PBEsol": 19.0, "LDA": 18.3}, "static_permittivity_normal_to_the_film": {"r²SCAN+rVV10": 16.1, "r²SCAN": 16.2, "PBEsol": 16.5, "LDA": 16.2}, "static_permittivity's_principal_values": {"r²SCAN+rVV10": [15.9, 19.1, 20.5], "r²SCAN": [16.0, 19.3, 20.5], "PBEsol": [16.3, 19.6, 21.0], "LDA": [16.1, 18.6, 20.0]}, "mean_optical_permittivity": {"r²SCAN+rVV10": 4.8, "r²SCAN": 4.77, "PBEsol": 5.24, "LDA": 5.21}, "gap_eV": {"r²SCAN+rVV10": 4.02, "r²SCAN": 4.07, "PBEsol": 3.58, "LDA": 3.54, "HSE06": 5.13}, "lattice_constants_A": {"r²SCAN+rVV10": [5.122, 4.924, 5.478], "r²SCAN": [5.137, 4.935, 5.492], "PBEsol": [5.107, 4.914, 5.448], "LDA": [5.064, 4.881, 5.424]}, "what_explains_them_in_r²SCAN+rVV10": {"angles_deg": [97.5, 90.1, 90.0], "volume_per_cation_site_A3": 34.25, "density_g_per_cm3": 5.944, "by_element": {"Y": {"coordination": 6.6, "bond_A": 2.243, "bader_charge_e": 2.23, "mean_born_charge_e": 3.94, "shift_against_O_pm_per_MV_per_cm": 0.44}, "Zr": {"coordination": 6.4, "bond_A": 2.109, "bader_charge_e": 2.67, "mean_born_charge_e": 5.27, "shift_against_O_pm_per_MV_per_cm": 0.44}, "O": {"coordination": 3.3, "bond_A": 2.116, "bader_charge_e": -1.34, "mean_born_charge_e": -2.64}}, "mean_stress_in_the_plane_GPa": -13.1, "vacancies'_and_guest_anions'_sites": [{"what": "anion vacancy", "bonded_sites": ["Zr", "Zr", "Zr"], "nearest_dopant_A": 3.4}], "effective_polar_frequency_per_cm": 363, "ions'_part_of_the_permittivity_33": {"linear": 11.4, "between fields of ±1 MV/cm": 11.4}}}}, "changes": {"from": "ZrO2 with Y on 6.25% of the cation sites and compensating vacancies on 1.56% of the O sites, as a (001) film at 0% biaxial strain", "the polar phase's static permittivity normal to the film": {"r²SCAN+rVV10": 0.2, "r²SCAN": -0.3, "PBEsol": 0.6, "LDA": 2.5, "methods_agree_on_the_sign": "too close to tell"}, "the polar phase's e33, in C/m²": {"r²SCAN+rVV10": 0.87, "r²SCAN": 0.96, "PBEsol": 0.89, "LDA": 0.76, "methods_agree_on_the_sign": "yes"}, "the polar phase's d33 with its plane clamped, in pm/V": {"r²SCAN+rVV10": 2.52, "r²SCAN": 2.66, "PBEsol": 2.62, "LDA": 2.32, "methods_agree_on_the_sign": "yes"}, "the monoclinic phase's static permittivity normal to the film, with its long axis (when stress-free) along the film's normal and its twofold axis in the film's plane": {"r²SCAN+rVV10": -0.3, "r²SCAN": -0.7, "PBEsol": -0.6, "LDA": 0.1, "methods_agree_on_the_sign": "too close to tell"}}, "r²SCAN+rVV10_structure_of_the_polar_phase": {"cell_A": [[10.244, 0.0, 0.0], [0.0, 9.848, 0.0], [0.013, 0.063, 10.44]], "fractional_positions": {"Y": "0.9871 0.9951 0.9952; 0.7628 0.4904 0.7398", "Zr": "0.9840 0.9893 0.5021; 0.0176 0.7573 0.7508; 0.0187 0.7600 0.2501; 0.9830 0.4897 0.9998; 0.9861 0.4881 0.4971; 0.0151 0.2604 0.7504; 0.0180 0.2606 0.2506; 0.7633 0.9844 0.7468; 0.7687 0.9925 0.2534; 0.7402 0.7671 0.0165; 0.7345 0.7601 0.4967; 0.7674 0.4899 0.2518; 0.7348 0.2598 0.0032; 0.7351 0.2557 0.4982; 0.4851 0.9913 0.9956; 0.4830 0.9931 0.4963; 0.4978 0.7635 0.7407; 0.5141 0.7601 0.2482; 0.4866 0.4884 0.0041; 0.4870 0.4865 0.5037; 0.5177 0.2566 0.7528; 0.5166 0.2597 0.2510; 0.2597 0.9928 0.7497; 0.2656 0.9913 0.2476; 0.2343 0.7585 0.0004; 0.2318 0.7586 0.4980; 0.2693 0.4871 0.7519; 0.2684 0.4901 0.2526; 0.2326 0.2629 0.0049; 0.2340 0.2589 0.5008", "O": "0.8608 0.8458 0.8727; 0.8784 0.8443 0.6249; 0.8720 0.8514 0.3769; 0.8780 0.8505 0.1330; 0.9288 0.5937 0.8230; 0.8186 0.5852 0.5466; 0.9396 0.5841 0.3094; 0.8105 0.5853 0.0619; 0.8741 0.3430 0.8774; 0.8816 0.3496 0.6220; 0.8701 0.3514 0.3745; 0.8811 0.3558 0.1269; 0.9332 0.0815 0.7946; 0.8097 0.0788 0.5619; 0.9362 0.0886 0.3215; 0.8111 0.0927 0.0782; 0.6184 0.8609 0.8706; 0.6252 0.8920 0.6227; 0.6180 0.8946 0.3745; 0.6300 0.9027 0.1256; 0.5840 0.6448 0.5968; 0.6859 0.6643 0.3147; 0.5690 0.6613 0.0682; 0.6190 0.3941 0.8775; 0.6272 0.3828 0.6199; 0.6208 0.3978 0.3751; 0.6312 0.3963 0.1277; 0.6799 0.1478 0.8293; 0.5655 0.1552 0.5721; 0.6830 0.1615 0.3205; 0.5603 0.1635 0.0677; 0.3638 0.8544 0.8719; 0.3761 0.8558 0.6190; 0.3678 0.8523 0.3715; 0.3845 0.8538 0.1206; 0.4504 0.5876 0.8234; 0.3264 0.5944 0.5762; 0.4371 0.5899 0.3256; 0.3189 0.5894 0.0722; 0.3711 0.3517 0.8761; 0.3815 0.3510 0.6266; 0.3722 0.3529 0.3780; 0.3800 0.3524 0.1281; 0.4356 0.0814 0.8126; 0.3134 0.0881 0.5674; 0.4359 0.0873 0.3167; 0.3163 0.0858 0.0631; 0.1212 0.8891 0.8683; 0.1298 0.8958 0.6223; 0.1195 0.8978 0.3750; 0.1368 0.8911 0.1277; 0.1896 0.6570 0.8171; 0.0684 0.6580 0.5694; 0.1862 0.6603 0.3211; 0.0629 0.6639 0.0644; 0.1212 0.3984 0.8762; 0.1335 0.3971 0.6271; 0.1224 0.3967 0.3755; 0.1320 0.4052 0.1273; 0.1811 0.1596 0.8256; 0.0642 0.1632 0.5657; 0.1884 0.1629 0.3188; 0.0705 0.1712 0.0781"}}, "notes_on_the_results": {"doubts": ["The methods disagree widely on the polar phase's e33, in C/m²: from -0.87 to -0.34.", "In LDA the monoclinic cell lies 25% of the way from the pure phase to the tetragonal phase, so its permittivity can be far from an undistorted one's."]}, "run_times": ["one phase's search with PET-MAD, and its r²SCAN+rVV10 relaxations in our DFT code, 3 runs (95 atoms): 616 to 722 s each on 4 vCPUs (AMD EPYC).", "one phase's search with PET-MAD, and its r²SCAN+rVV10 relaxations in our DFT code, 3 runs (95 atoms): 904 to 1,061 s each on 8 vCPUs (AMD EPYC).", "one phase's r²SCAN+rVV10 relaxations in our DFT code as a clamped film, with starts and steps from PET-MAD, 3 runs (95 atoms): 148 to 489 s each on 8 vCPUs (AMD EPYC).", "r²SCAN+rVV10 relaxations and responses to fields and strains, for 3 phases, in our DFT code (95 atoms): 4,651 s on 16 vCPUs (Intel Xeon).", "the phases relaxed again in r²SCAN, in our DFT code, with steps from PET-MAD (95 atoms): 214 s on 8 vCPUs (AMD EPYC).", "r²SCAN relaxations and responses to fields and strains, for 3 phases, in our DFT code (95 atoms): 1,757 s on 16 vCPUs (Intel Xeon).", "the phases relaxed again in PBEsol, in our DFT code, with steps from PET-MAD (95 atoms): 203 s on 8 vCPUs (AMD EPYC).", "PBEsol relaxations and responses to fields and strains, for 3 phases, in our DFT code (95 atoms): 1,192 s on 16 vCPUs (AMD EPYC).", "the phases relaxed again in LDA, in our DFT code, with steps from PET-MAD (95 atoms): 163 s on 8 vCPUs (AMD EPYC).", "LDA relaxations and responses to fields and strains, for 3 phases, in our DFT code (95 atoms): 1,037 s on 16 vCPUs (AMD EPYC).", "HSE06 single points in our DFT code, with a search for lower electronic states (95 atoms): 22 s on one H200."]}